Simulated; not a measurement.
{"formula": "CdTcO4I", "space_group": "C2/m", "property": "Bader charges", "method": {"name": "r²SCAN, with Bader's analysis of the density", "program": "our DFT code", "known_error": "In our tests on over 100 crystals, our DFT code's and VASP's mean charges of an element differed by 0.01 e in the median, and by about 0.3 e at most, in perchlorates, where our DFT code's match a calculation with all the electrons."}, "notes": ["A Bader charge is not an oxidation state: in a salt it's usually smaller, and in an alloy it also counts how the atoms share the space.", "Our own script averages the atoms' charges, and gives any maximum of the density on a bond between two like atoms of a non-metal or metalloid to those atoms.", "The values leave out spin–orbit coupling.", "The remaining notes are on the crystal's structure and ground state.", "The gap of an oxide of Zn, Cd, In or tetravalent Sn in r²SCAN is often half the real one."], "values": {"mean_charges_e": {"Cd": 1.24, "Tc": 2.62, "O": -0.87, "I": -0.4}, "mean_basin_volumes_Å3": {"Cd": 16.7, "Tc": 11.6, "O": 17.9, "I": 47.0}}, "structure": {"cell": {"a": 9.894, "b": 7.362, "c": 10.096, "beta": 119.28}, "sites": [["Cd", "4i", 0.0325, 0, 0.2062], ["Tc", "4i", 0.2856, 0, 0.6547], ["O", "4i", 0.1297, 0, 0.686], ["O", "4i", 0.2213, 0, 0.463], ["O", "8j", 0.102, 0.3121, 0.2654], ["I", "4i", 0.2375, 0, 0.0832]], "relaxed_in": "r²SCAN", "starting_structure": "a calculated one from the Alexandria database"}, "ground_state": {"method": "r²SCAN", "program": "our DFT code", "energy_above_hull_meV_per_atom": 10, "magnetic_order": "none"}, "notes_on_the_results": {"notes": ["The basins leave out 8% of the cell, where the density is under 0.001 electrons per bohr³."]}, "run_times": {"this_property": ["Our DFT code, r²SCAN single point with Bader charges (14 atoms, 147 k-points): 9 s on 16 vCPUs (AMD EPYC)."]}}